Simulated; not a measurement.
{"formula": "DyTa7O19", "space_group": "P-6c2", "property": "orbital make-up of the electronic states", "method": {"name": "r²SCAN, with Löwdin's projections of the states", "program": "our DFT code", "known_error": "In our tests on 61 crystals, our DFT code and VASP agreed within 0.05 eV on a centre and 1 point on a share nine times in ten, but another choice of orbitals often changes a share by 10 to 60% of itself, and typically moves a centre by 0.1 eV, or by 0.3 for an early metal's d and 0.7 for a metal's p."}, "notes": ["Our DFT code projects the states on free atoms' orbitals, made orthogonal by Löwdin's method, and our own script averages over energy, so counts and shares are approximate.", "A shell's centre is the mean energy of the middle 80% of its filled states, over all its element's atoms, and its marks are the means around their 10% and 90% points. Its count includes its share of the bonds, so a formally empty shell has one too.", "What a shell has below the lowest energy that is counted, as in the 2s bands of N, O and F, is left out, so its count can be short.", "Energies are from the valence-band top, and states are counted down to −12 eV. A shell may have gaps between its marks, so its centre is a mean and needn't be a level. Weight in a distant band can pull a mark far out, and the centre too.", "The shares of the highest filled and the lowest empty state are means over any states that are degenerate with them. Those within 0.3 eV can differ, since a flatter band nearby can outweigh that state.", "The rest of the states lies in shells that aren't named, such as most elements' outer s, or in no orbital, as between the atoms. Most metals' empty p shells aren't projected on, so their neighbours' counts and shares take in part of that weight.", "The d shell of Dy is wide enough to take in part of the neighbours' states, so its weight in the filled states can be too high.", "These states are calculated without spin–orbit coupling, which would split Ta 5d.", "The remaining notes are on the crystal's structure and ground state.", "Dy is calculated as trivalent, with its 4f electrons held in the core, so their moment and levels are left out. Its PAW file is pslibrary's, regenerated with an added f projector that was set by agreement with VASP.", "The gap in r²SCAN is usually too narrow, but the 4f levels that are left out, above all Pr's and Tb's, can really lie inside a wide gap, and make the real one narrower still.", "With spin–orbit coupling a gap in r²SCAN is usually too narrow, so it needn't be nearer the real one than the gap without.", "The ground state's values with spin–orbit coupling are our DFT code's without it, plus the changes that VASP finds in r²SCAN, since our DFT code can't add it with our PAW files that hold 4f electrons in the core."], "caution": "The crystal's structure or ground state is in some doubt; see the notes after the results.", "values": {"filled_shells": {"Dy 5d": {"electrons_per_atom": 1.0, "centre_eV": -2.76, "lower_mark_eV": -5.0, "upper_mark_eV": -0.9}, "Ta 5d": {"electrons_per_atom": 2.3, "centre_eV": -3.77, "lower_mark_eV": -5.5, "upper_mark_eV": -1.5}, "O 2p": {"electrons_per_atom": 4.9, "centre_eV": -2.38, "lower_mark_eV": -5.1, "upper_mark_eV": -0.4}}, "shares_within_0.3_eV_of_the_valence_band_top_percent": {"O 2p": 97, "Ta 5d": 2, "the rest": 2}, "shares_within_0.3_eV_of_the_conduction_band_bottom_percent": {"Ta 5d": 88, "O 2p": 8, "Dy 5d": 1, "the rest": 2}, "shares_of_the_highest_filled_state_percent": {"O 2p": 98, "the rest": 1}, "shares_of_the_lowest_empty_state_percent": {"Ta 5d": 91, "O 2p": 7, "Dy 5d": 1, "the rest": 1}}, "structure": {"cell": {"a": 6.21, "c": 19.89}, "sites": [["Dy", "2a", 0, 0, 0], ["Ta", "2c", "1/3", "2/3", 0], ["Ta", "12l", 0.0268, 0.3333, 0.1557], ["O", "4g", 0, 0, 0.1309], ["O", "4h", "1/3", "2/3", 0.1663], ["O", "6k", 0.0448, 0.2897, 0.25], ["O", "12l", 0.0963, 0.3776, 0.0558], ["O", "12l", 0.4204, 0.0869, 0.6533]], "relaxed_in": "r²SCAN", "starting_structure": "a calculated one from the Materials Project"}, "ground_state": {"method": "r²SCAN", "program": "our DFT code", "energy_above_hull_meV_per_atom": 0, "magnetic_order_without_4f_moments": "none"}, "notes_on_the_results": {"notes": ["The remaining notes are on the crystal's structure and ground state.", "The ground state's band edges weren't searched for again with spin–orbit coupling, so its gap with that may be too wide."]}, "run_times": {"this_property": ["Our DFT code, r²SCAN single point with density of states (54 atoms, 75 k-points, 363-point k-mesh for the density of states): 5.3 min on 16 vCPUs (Intel Xeon)."]}}